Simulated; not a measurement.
{"formula": "Rb3SmV2O8", "space_group": "P-3m1", "property": "relaxed structure and formation energy", "method": {"name": "r²SCAN", "program": "our DFT code", "known_error": "On compounds of trivalent lanthanides with 4f in the core in our tests, it missed measured volumes by 1.5% and five formation enthalpies by 0.1 eV per atom on average. Its competing phases and elements may have used any of our builds. Put on one zero, their energies agreed within 0.13 meV per atom in nine of ten, but about one magnetic run in fifty ended in another state."}, "notes": ["A learned potential took the relaxation's first steps, and DFT finished it. No distortion of lower symmetry was looked for, except any that an order of spins or orbitals brings, so the crystal may be unstable against one.", "The hull is built from a list of measured and predicted phases of these elements, in the same method. Most of those were relaxed by a learned potential and then loosely by DFT, which in a few left the potential's cell as it was.", "A label such as Rb1 counts that element's sites, in the structure's order.", "The formation energy is relative to bcc Rb, rhombohedral Sm, bcc V and O₂ molecules.", "Our list of phases has no other structure of this formula, so none was compared.", "Sm is calculated as trivalent, with its 4f electrons held in the core, so their moment and levels are left out. Its PAW file is pslibrary's, regenerated with an added f projector that was set by agreement with VASP.", "Holding 4f in the core leaves false steps in formation energy from one lanthanide to the next. In our tests against measurement, and relative to La₂O₃, the sesquioxides in plain r²SCAN are bound too weakly by 0.4 eV for each Pr, 0.25 for Nd and 0.1 for Sm, and too strongly by up to 0.1 for Tb to Er and 0.2 for Tm. Gd's and Lu's, with 4f in the valence, are 0.15 and 0.2 too weak on that scale. The steps are smaller in alloys. The energy above the hull mostly cancels these steps. A frozen 4f shell overstates the lanthanides' contraction. In our r²SCAN tests against measured cells, insulators' volumes were typically 2% too large with Pr or Nd and 1 to 2% too small with Dy to Tm, against 0.5% too large with Y, La or Lu. Sm's empty 4f level may really lie below the conduction band, and narrow the gap.", "The gap in r²SCAN is usually too narrow, unless a real 4f level lies inside it."], "structure": {"cell": {"a": 6.066, "c": 7.881}, "sites": [["Rb", "1a", 0, 0, 0], ["Rb", "2d", "1/3", "2/3", 0.3037], ["Sm", "1b", 0, 0, 0.5], ["V", "2d", "1/3", "2/3", 0.7496], ["O", "2d", "1/3", "2/3", 0.9587], ["O", "6i", 0.1779, 0.8221, 0.6742]], "relaxed_in": "r²SCAN", "before_relaxation": {"source": "a calculated one from the Alexandria database", "space_group": "P-3m1", "cell": {"a": 6.152, "c": 8.043}, "sites": [["Rb", "1a", 0, 0, 0], ["Rb", "2d", "1/3", "2/3", 0.2966], ["Sm", "1b", 0, 0, 0.5], ["V", "2d", "1/3", "2/3", 0.7456], ["O", "2d", "1/3", "2/3", 0.9549], ["O", "6i", 0.177, 0.823, 0.6713]]}}, "values": {"formation_energy_eV_per_atom": -2.771, "energy_above_hull_meV_per_atom": 0, "band_gap_eV": 3.81, "gap_is_direct": false, "least_direct_gap_eV": 3.91, "density_g_per_cm3": 4.21, "volume_Å3_per_atom": 17.94, "magnetic_order_without_4f_moments": "none", "dimensions_of_bonding": 3, "is_polar": false, "nearest_neighbours_Å": {"V–O": 1.65, "Sm–O": 2.32, "Rb–O": 2.72}, "neighbours": {"Rb1": "12 O (6 at 3.18 and 6 at 3.52 Å)", "Rb2": "10 O (1 at 2.72, 6 at 3.04 and 3 at 3.35 Å)", "Sm": "6 O at 2.32 Å [SmO₆ octahedron]", "V": "4 O (1 at 1.65 and 3 at 1.74 Å) [VO₄ tetrahedron]", "O1": "1 V at 1.65 Å and 4 Rb (1 at 2.72 and 3 at 3.52 Å)", "O2": "1 V at 1.74 Å, 1 Sm at 2.32 Å and 4 Rb (2 at 3.04, 1 at 3.18 and 1 at 3.35 Å)"}, "shortest_distances_of_other_pairs_Å": {"Rb–V": 3.51, "Rb–Sm": 3.83}, "lowest_mixture_of_other_formulas": [{"formula": "Rb4V2O7", "space_group": "C2/m", "share_of_atoms": 0.696, "formation_energy_eV_per_atom": -2.46, "structure_is_by_analogy": true}, {"formula": "SmVO4", "space_group": "I4_1/amd", "share_of_atoms": 0.214, "formation_energy_eV_per_atom": -3.28, "structure_is_from": "the Materials Project"}, {"formula": "Sm2O3", "space_group": "Ia-3", "share_of_atoms": 0.089, "formation_energy_eV_per_atom": -3.729, "structure_is_from": "the Materials Project"}], "energy_above_that_mixture_meV_per_atom": -22}, "notes_on_the_results": {"notes": ["Through its 6 O, Sm shares corners with 6 V. Through its 4 O, V shares corners with 3 Sm. That count leaves out Rb.", "The relaxed crystal is itself among the listed phases, one built by analogy with a form of Rb₃YV₂O₈.", "No moments survive from a start with parallel spins.", "The band gap is indirect, from M to Γ. The least direct gap lies at a point near k = (0.03, 0, 0.16). Here k is in the reciprocal axes of the conventional cell."]}, "run_times": {"relaxation_and_ground_state": ["The learned potential PET-OMat, first guess at the structure, which DFT may not use (14 atoms): 9 s on 4 vCPUs (AMD EPYC).", "Our DFT code, r²SCAN single point, 2 runs (14 atoms): 13 s (36 k-points, spin-polarised) and 21 s (144 k-points) on 4 vCPUs (Intel Xeon).", "Our DFT code, r²SCAN relaxation (14 atoms, 36 k-points, 6 steps): 13 s on 4 vCPUs (Intel Xeon).", "Our DFT code, r²SCAN single point with band energies, 3 runs (14 atoms, 36 k-points): from 9 s (bands at 6 k-points) to 18 s (bands at 38 k-points) on 4 vCPUs (Intel Xeon), summing to 37 s.", "Together these used 6.2 vCPU-minutes."]}}